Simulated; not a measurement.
{"formula": "C12H9O3PSe", "space_group": "R3c", "property": "spin–orbit splittings at the band edges", "method": {"name": "r²SCAN with spin–orbit coupling", "program": "dft", "known_error": "In our tests on 11 semiconductors with no atom heavier than tellurium, r²SCAN's split-off energies were typically 5% under the measured ones (in Carrier and Wei, arXiv:cond-mat/0403409), while its gaps are usually too narrow, and its spin splittings have had only one test against measurement (Sakano et al., arXiv:1205.3005)."}, "notes": ["The bands, and so the gap, were made self-consistent with spin–orbit coupling, with no atom moved.", "Coordinates of k are in the reciprocal axes of the conventional cell.", "The remaining notes are on the crystal's structure and ground state.", "In a crystal of molecules, the gap in r²SCAN+rVV10 was typically 35 to 45% narrower than by G₀W₀ in our tests."], "values": {"r²SCAN_gap_without_the_coupling_eV": 3.38, "r²SCAN_gap_with_the_coupling_eV": 3.31, "valence_top_at": "near k = (0, 0, 0.88)", "conduction_bottom_at": "near k = (0.08, 0.08, 0)", "valence_spin_splitting_meV": 0, "conduction_spin_splitting_meV": 4, "conduction_spin_splitting_coefficient_α_eV_Å": "under 0.05"}, "structure": {"cell": {"a": 12.389, "c": 13.011}, "sites": [["C", "18b", -0.002, 0.1303, 0], ["C", "18b", 0.0217, 0.3951, 0.5966], ["C", "18b", 0.0647, 0.3357, 0.6578], ["C", "18b", 0.0796, 0.222, 0.9357], ["H", "18b", 0.0302, 0.2393, 0.6778], ["H", "18b", 0.0663, 0.2248, 0.398], ["H", "18b", 0.0832, 0.3973, 0.8866], ["P", "6a", 0, 0, 0.055], ["O", "18b", 0.1748, 0.4188, 0.7016], ["Se", "6a", 0, 0, 0.2177]], "relaxed_in": "r²SCAN+rVV10", "starting_structure": "a measured one from the Crystallography Open Database"}, "ground_state": {"method": "r²SCAN+rVV10", "program": "dft", "energy_above_hull_meV_per_atom": 379, "magnetic_order": "none"}, "notes_on_the_results": {"notes": ["Without the coupling, neither edge is a threefold level that lies clear of the other bands, so no split-off energy is given.", "Spins at the valence edge: the band's two branches lie within 1 meV of each other. The edge is a valley away from the k-points at which time reversal makes them meet, so it has no linear coefficient.", "Spins at the conduction edge: the band's two branches lie 3.6 meV apart. The edge lies 0.084 Å⁻¹ from Γ, where time reversal makes them meet, and under 1 meV lower than the band there. Near Γ they have no splitting that is linear in k, or one with a coefficient under 0.05 eV Å. The fit gives about 0.022, which is too small to be resolved here.", "The remaining notes are on the crystal's structure and ground state.", "Its volume ends 8% smaller than in the measured structure from which it began. The calculation leaves out thermal and zero-point expansion."]}, "run_times": {"this_property": ["r²SCAN single point (52 atoms, 3×3×3 k-mesh): 22 s on 4 vCPUs (AMD EPYC).", "r²SCAN single point (52 atoms, 108 k-points): 20 s on 16 vCPUs (AMD EPYC).", "r²SCAN single point with band energies, 2 runs (52 atoms, 3×3×3 k-mesh): 15 s (bands at 15 k-points) and 25 s (bands at 37 k-points) on 16 vCPUs (AMD EPYC).", "r²SCAN+SOC single point with band energies (52 atoms, 3×3×3 k-mesh, with a search for the band edges over many further k-points): 85 s on 16 vCPUs (AMD EPYC).", "Together these used 40 vCPU-minutes."]}}